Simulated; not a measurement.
{"material": "ZrO2 with Ga on 12.5% of the cation sites and compensating vacancies on 3.12% of the O sites, as a (111) film at -2% biaxial strain", "wanted": "its permittivity, stiffness and piezoelectric constants", "series": ["ZrO2 with 2n Ga on cation sites and n anion vacancies, in a cell of 32 formula units, as a (111) film at -2% strain: the number n changes", "Fluorite oxides with 4 Ga on cation sites and 2 anion vacancies, in a cell of 32 formula units, as a (111) film at -2% strain: the host changes", "ZrO2 with 4 X on cation sites and 2 anion vacancies, in a cell of 32 formula units, as a (111) film at -2% strain: the element X changes", "ZrO2 with 4 Ga on cation sites and 2 anion vacancies, in a cell of 32 formula units, as a (111) film: the strain changes"], "method": "Plane-wave PAW DFT in our DFT code, at 0 K, in a neutral periodic cell of 32 formula units, Zr28Ga4O62, with a smooth cutoff centred at 570 eV (510 in HSE06). Structures were searched with the learned potential PET-MAD, and relaxed on the forces of r²SCAN+rVV10. The cations are in one fixed quasi-random arrangement. Vacancies and guest anions are on the lowest sites that a search of each stress-free phase found. The search for the tetragonal phase leans against forms in which Hf and Zr lose their eighth bond, so such a form can lie lower. The film is a bulk cell with no surfaces, whose plane is held at this strain from the same composition's stress-free polar phase (positive is tensile). It can stretch and shear out of that plane. The other phases are clamped to that plane, each in the lowest of the orientations that fit it best. One that wasn't found may last in an orientation that fits less well. Values in r²SCAN, PBEsol and LDA are each relaxed again in that functional, on its own lattice. Gaps are between the last filled and the first empty level on four k-points that include Γ, after a search for lower electronic states, and HSE06's are on the r²SCAN+rVV10 structures. Optical permittivities and Born charges are by perturbation theory, on k-points that our DFT code refines. The ions' harmonic response, the stiffness and the Berry phases are by finite differences on the k-point (¼, ¼, ¼).", "definitions": "Permittivities are relative and at fixed strain, stiffnesses are at fixed field, and piezoelectric constants are the proper ones. All are those of one domain, with no part from moving walls, hopping defects or a change of phase. Axes 1, 2 and 3 are x, y and z, which lie along or near each cell's a, b and c. In the polar phase a is the long axis, and c points along the polarisation as counted from the fluorite structure. The tetragonal phase has a cell like the fluorite's, and its fourfold axis is that of its largest shift, which is usually a. d33f is along the normal of the film, with the plane across it clamped. A mean is a third of the trace. Stiffnesses are the slopes of the stress in the strained state, and C13 is that of σ3. The effective polar frequency is that at which one vibration with all the Born charges' strength would give the ions' part of the permittivity. The shifts are means along axis 3, for a field or a strain along it, and linearity is tested only there. Coordinations are Hoppe's effective ones.", "known_errors": ["Mean errors of r²SCAN+rVV10 against measurements at room temperature, with marks that were set beforehand: monoclinic and polar fluorites' static permittivity, 17% on 4 values (mark 25%); bulk yttria-stabilised zirconia's static permittivity, 21% on 4 values (mark 20%) and 44% on 1 change with doping, which misses; doped tetragonal and cubic films' static permittivity, 41% on 6 values (mark 25%), which misses; yttria-stabilised zirconia's optical permittivity, 9% on 1 value (mark 10%).", "For HfO2 and its alloys alone, the sizes were off by these amounts: static permittivity −31 to +145% (8 values).", "For ZrO2 and its alloys alone, the sizes were off by these amounts: static permittivity −11 to +27% (6 values); optical permittivity +9% (1 value).", "Laboratories differ by up to about half on these permittivities. Stiffnesses, piezoelectric constants, strained films and uncompensated vacancies weren't checked against measurements.", "Against denser k-meshes, in one or two doped cells, the semilocal permittivities, stiffnesses and e33 moved by 0.2% at most, and the shears' e by under 2%, but the one k-point splits tetragonal HfO2's two equal principal values by up to 6%.", "In 16 polar cells VASP, along our DFT code's patterns of shifts, differed on average by 2.9% in the ions' part of ε33, 3.7% in e33 and 0.6% in C33.", "In 3 doped hafnias, the standard deviation between two or three quasi-random arrangements was 0 to 2% in the monoclinic phase's mean static permittivity, 1 to 5% in the polar one's, 18 to 39% in the tetragonal one's and 7 to 43% in e33.", "In 5 doped zirconias, the standard deviation between two or three quasi-random arrangements was 0 to 1% in the monoclinic phase's mean static permittivity, 1 to 10% in the polar one's, 2 to 7% in the tetragonal one's and 3 to 32% in e33."], "doubts": ["Some of these results are doubtful; see the notes after them."], "phases": {"polar orthorhombic (Pca2₁)": {"not_found": "It relaxed to a structure nearer to the tetragonal phase. It ended 0.31 Å rms from the pure tetragonal phase, with 3 atoms over 0.7 Å from its sites, and 18% of the way to the polar phase."}, "tetragonal (P4₂/nmc)": {"orientation": "It has its fourfold axis at about 55° to the film's normal.", "mean_static_permittivity": {"r²SCAN+rVV10": 26.7, "r²SCAN": 27.4, "PBEsol": 28.6, "LDA": 29.0}, "static_permittivity_normal_to_the_film": {"r²SCAN+rVV10": 25.8, "r²SCAN": 26.2, "PBEsol": 27.3, "LDA": 27.0}, "static_permittivity's_principal_values": {"r²SCAN+rVV10": [23.1, 26.5, 30.6], "r²SCAN": [23.4, 27.3, 31.4], "PBEsol": [24.3, 28.2, 33.4], "LDA": [23.3, 28.4, 35.3]}, "mean_optical_permittivity": {"r²SCAN+rVV10": 4.93, "r²SCAN": 4.9, "PBEsol": 5.37, "LDA": 5.35}, "gap_eV": {"r²SCAN+rVV10": 4.23, "r²SCAN": 4.25, "PBEsol": 3.69, "LDA": 3.7, "HSE06": 5.36}, "lattice_constants_A": {"r²SCAN+rVV10": [5.15, 5.053, 5.091], "r²SCAN": [5.167, 5.065, 5.103], "PBEsol": [5.138, 5.046, 5.084], "LDA": [5.09, 5.009, 5.044]}, "share_of_Hf_and_Zr_with_eight_bonds_of_those_that_vacancies_allow": {"r²SCAN+rVV10": 0.33, "r²SCAN": 0.33, "PBEsol": 0.33, "LDA": 0.38}, "what_explains_them_in_r²SCAN+rVV10": {"angles_deg": [87.5, 88.8, 88.9], "volume_per_cation_site_A3": 33.08, "density_g_per_cm3": 6.001, "by_element": {"Ga": {"coordination": 4.2, "bond_A": 1.885, "bader_charge_e": 1.97, "mean_born_charge_e": 3.27, "shift_against_O_pm_per_MV_per_cm": 0.72}, "Zr": {"coordination": 6.7, "bond_A": 2.142, "bader_charge_e": 2.69, "mean_born_charge_e": 5.33, "shift_against_O_pm_per_MV_per_cm": 0.98}, "O": {"coordination": 3.2, "bond_A": 2.105, "bader_charge_e": -1.34, "mean_born_charge_e": -2.62}}, "mean_stress_in_the_plane_GPa": -2.2, "anions'_mean_tetragonal_shift_along_a_b_c_A": [0.25, 0.04, 0.08], "vacancies'_and_guest_anions'_sites": [{"what": "anion vacancy", "bonded_sites": ["Ga", "Ga", "Zr", "Zr"], "nearest_dopant_A": 2.1, "nearest_vacancy_A": 3.2}, {"what": "anion vacancy", "bonded_sites": ["Ga", "Zr", "Zr", "Zr"], "nearest_dopant_A": 2.0, "nearest_vacancy_A": 3.2}], "effective_polar_frequency_per_cm": 285, "ions'_part_of_the_permittivity_33": {"linear": 23.5, "between fields of ±1 MV/cm": 23.5}}}, "monoclinic (P2₁/c)": {"orientation": "It has its long axis (when stress-free) at about 55° to the film's normal, its twofold axis at about 55° to the film's normal and the normal within its acute angle.", "mean_static_permittivity": {"r²SCAN+rVV10": 22.8, "r²SCAN": 21.9, "PBEsol": 22.5}, "static_permittivity_normal_to_the_film": {"r²SCAN+rVV10": 20.9, "r²SCAN": 20.7, "PBEsol": 21.5}, "static_permittivity's_principal_values": {"r²SCAN+rVV10": [16.9, 21.4, 30.1], "r²SCAN": [16.5, 21.6, 27.6], "PBEsol": [17.2, 22.2, 28.1]}, "mean_optical_permittivity": {"r²SCAN+rVV10": 4.72, "r²SCAN": 4.69, "PBEsol": 5.13}, "gap_eV": {"r²SCAN+rVV10": 4.12, "r²SCAN": 4.18, "PBEsol": 3.68, "HSE06": 5.23}, "lattice_constants_A": {"r²SCAN+rVV10": [5.057, 5.354, 5.14], "r²SCAN": [5.069, 5.376, 5.153], "PBEsol": [5.049, 5.35, 5.135]}, "no_value": {"LDA": "It relaxed to a structure nearer to the tetragonal phase. It ended 0.27 Å rms from the pure tetragonal phase, with 2 atoms over 0.7 Å from its sites, and 16% of the way to the polar phase."}, "what_explains_them_in_r²SCAN+rVV10": {"angles_deg": [83.8, 89.3, 86.6], "volume_per_cation_site_A3": 34.53, "density_g_per_cm3": 5.748, "by_element": {"Ga": {"coordination": 4.7, "bond_A": 1.923, "bader_charge_e": 2.0, "mean_born_charge_e": 3.43, "shift_against_O_pm_per_MV_per_cm": 1.03}, "Zr": {"coordination": 6.2, "bond_A": 2.119, "bader_charge_e": 2.68, "mean_born_charge_e": 5.26, "shift_against_O_pm_per_MV_per_cm": 1.02}, "O": {"coordination": 3.1, "bond_A": 2.094, "bader_charge_e": -1.34, "mean_born_charge_e": -2.6}}, "mean_stress_in_the_plane_GPa": -2.3, "vacancies'_and_guest_anions'_sites": [{"what": "anion vacancy", "bonded_sites": ["Ga", "Ga", "Zr", "Zr"], "nearest_dopant_A": 2.2, "nearest_vacancy_A": 2.9}, {"what": "anion vacancy", "bonded_sites": ["Ga", "Zr", "Zr"], "nearest_dopant_A": 2.2, "nearest_vacancy_A": 2.9}], "effective_polar_frequency_per_cm": 308, "ions'_part_of_the_permittivity_33": {"linear": 24.0, "between fields of ±1 MV/cm": 24.2}}}}, "changes": {"from": "ZrO2 with Ga on 12.5% of the cation sites and compensating vacancies on 3.12% of the O sites, as a (111) film at 0% biaxial strain", "the tetragonal phase's static permittivity normal to the film, with its fourfold axis at about 55° to the film's normal": {"r²SCAN+rVV10": -0.3, "r²SCAN": -0.5, "PBEsol": -0.8, "LDA": -11.2, "methods_agree_on_the_sign": "too close to tell", "note": "In at least one method the other case's tetragonal cell is far from its pure phase."}, "the monoclinic phase's static permittivity normal to the film, with its long axis (when stress-free) at about 55° to the film's normal, its twofold axis at about 55° to the film's normal and the normal within its acute angle": {"r²SCAN+rVV10": -0.3, "r²SCAN": -0.7, "PBEsol": -0.6, "methods_agree_on_the_sign": "yes", "note": "In at least one method the other case's monoclinic cell is far from its pure phase."}}, "r²SCAN+rVV10_structure_of_the_tetragonal_phase": {"cell_A": [[10.294, 0.22, 0.23], [-0.019, 10.104, 0.23], [-0.019, 0.22, 10.18]], "fractional_positions": {"Ga": "0.9975 0.9871 0.9966; 0.2198 0.4832 0.2478; 0.5127 0.5205 0.4614; 0.4847 0.7668 0.7535", "Zr": "0.9952 0.0021 0.4817; 0.9873 0.2253 0.2271; 0.0003 0.2359 0.7569; 0.9863 0.4793 0.9931; 0.9848 0.4914 0.4964; 0.0037 0.7472 0.2499; 0.0045 0.7650 0.7473; 0.2544 0.0224 0.2598; 0.2471 0.0003 0.7554; 0.2629 0.2669 0.0341; 0.2682 0.2649 0.5071; 0.2332 0.4910 0.7755; 0.2533 0.7484 0.0058; 0.2308 0.7583 0.4975; 0.4924 0.9969 0.0088; 0.4903 0.9833 0.5045; 0.5111 0.2569 0.2582; 0.4774 0.2468 0.7647; 0.5212 0.5203 0.9650; 0.4703 0.7477 0.2523; 0.7369 0.9711 0.2543; 0.7481 0.0115 0.7443; 0.7391 0.2333 0.0019; 0.7575 0.2375 0.4843; 0.7631 0.5009 0.2367; 0.7586 0.5144 0.7452; 0.7553 0.7636 0.9837; 0.7522 0.7506 0.5133", "O": "0.1388 0.1242 0.1242; 0.1111 0.1434 0.3783; 0.1566 0.1551 0.6393; 0.0842 0.0798 0.8628; 0.1099 0.3795 0.1413; 0.1728 0.4153 0.4114; 0.0747 0.4035 0.6550; 0.1231 0.3404 0.8922; 0.1963 0.6559 0.1964; 0.0744 0.6566 0.4230; 0.1604 0.6473 0.6626; 0.1433 0.5904 0.9361; 0.0886 0.8571 0.0918; 0.1292 0.8890 0.3548; 0.1107 0.8989 0.6114; 0.1603 0.8366 0.8471; 0.3959 0.1341 0.1324; 0.3625 0.1359 0.3805; 0.3993 0.1062 0.6361; 0.3377 0.1322 0.8828; 0.3514 0.3743 0.1857; 0.4551 0.3524 0.4384; 0.3438 0.3704 0.6604; 0.3772 0.3835 0.9117; 0.4240 0.6485 0.0816; 0.3711 0.6341 0.4266; 0.3827 0.6217 0.8218; 0.3421 0.8878 0.1304; 0.3742 0.8855 0.3778; 0.3606 0.8465 0.6303; 0.4015 0.8781 0.8808; 0.6425 0.1149 0.1448; 0.6153 0.0995 0.3956; 0.6433 0.1633 0.6441; 0.5848 0.1493 0.9025; 0.5913 0.3581 0.0847; 0.6772 0.3421 0.3316; 0.6100 0.3983 0.8110; 0.6941 0.5856 0.0620; 0.5834 0.5836 0.2981; 0.6240 0.5962 0.5790; 0.6279 0.6655 0.8359; 0.5950 0.8591 0.1321; 0.6216 0.8412 0.3808; 0.6100 0.8766 0.6397; 0.6544 0.9156 0.8961; 0.8881 0.0953 0.0994; 0.8581 0.1134 0.3512; 0.9005 0.1324 0.6044; 0.8359 0.1450 0.8498; 0.8572 0.3504 0.1155; 0.9193 0.3630 0.3649; 0.8140 0.3901 0.5980; 0.8706 0.3827 0.8633; 0.9389 0.5898 0.1495; 0.8311 0.6168 0.3797; 0.8893 0.6335 0.6271; 0.8857 0.6343 0.8751; 0.8386 0.8340 0.1472; 0.8810 0.8689 0.3861; 0.8601 0.8800 0.6327; 0.8999 0.8859 0.8809"}}, "notes_on_the_results": {"doubts": ["In every method the tetragonal cell has distorted with the cell's own period, and only 33 to 38% of the Hf and Zr that could have eight bonds keep them. That can halve its permittivity.", "In every method the monoclinic cell lies 25 to 31% of the way from the pure phase to the tetragonal phase, so its permittivity can be far from an undistorted one's."]}, "run_times": ["one phase's search with PET-MAD, and its r²SCAN+rVV10 relaxations in our DFT code, 3 runs (94 atoms): 1,206 to 1,935 s each on 4 vCPUs (AMD EPYC).", "one phase's search with PET-MAD, and its r²SCAN+rVV10 relaxations in our DFT code, 3 runs (94 atoms): 1,872 to 2,915 s each on 8 vCPUs (AMD EPYC).", "one phase's r²SCAN+rVV10 relaxations in our DFT code as a clamped film, with starts and steps from PET-MAD, 3 runs (94 atoms): 178 to 268 s each on 8 vCPUs (AMD EPYC, Intel Xeon).", "r²SCAN+rVV10 relaxations and responses to fields and strains, for 2 phases, in our DFT code (94 atoms): 2,868 s on 16 vCPUs (Intel Xeon).", "the phases relaxed again in r²SCAN, in our DFT code, with steps from PET-MAD (94 atoms): 160 s on 8 vCPUs (Intel Xeon).", "r²SCAN relaxations and responses to fields and strains, for 2 phases, in our DFT code (94 atoms): 1,104 s on 16 vCPUs (Intel Xeon).", "the phases relaxed again in PBEsol, in our DFT code, with steps from PET-MAD (94 atoms): 141 s on 8 vCPUs (Intel Xeon).", "PBEsol relaxations and responses to fields and strains, for 2 phases, in our DFT code (94 atoms): 582 s on 16 vCPUs (Intel Xeon).", "the phases relaxed again in LDA, in our DFT code, with steps from PET-MAD (94 atoms): 207 s on 8 vCPUs (AMD EPYC).", "LDA relaxations and responses to fields and strains, for 1 phase, in our DFT code (94 atoms): 307 s on 16 vCPUs (Intel Xeon).", "HSE06 single points in our DFT code, with a search for lower electronic states (94 atoms): 18 s on one H100."]}